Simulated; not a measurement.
{"formula": "BaV2O6·H2O", "space_group": "P2_12_12_1", "property": "the band gap in LAK, TASK, mTASK or HLE17, semilocal stand-ins for a hybrid", "method": {"name": "a meta-GGA made for gaps, starting from the crystal as relaxed in r²SCAN", "program": "VASP 6.6.1", "settings": {"functional": "TASK"}, "run_in": "TASK", "in_general": "Each meta-GGA is self-consistent on the ground state's structure and magnetic order, without spin–orbit coupling. Against measured gaps, our mean signed errors for s–p semiconductors and for insulators over 4.5 eV were: TASK +0.1 and −0.5 eV, mTASK +0.4 and +0.5, LAK −0.2 and −2.4, HLE17 −0.3 and −1.7, and r²SCAN −0.6 and −2.5. All were low for oxides with empty d shells, and TASK averaged −0.7 in oxides and fluorides. VASP gives the levels, and our own scripts find the band edges. Any check in GPAW calls Libxc through a wrapper of our own for LAK and HLE17, and makes some of its PAW files afresh."}, "values": {"band_gap_in_TASK_in_eV": 3.91, "excess_of_the_least_direct_gap_over_the_band_gap_in_TASK_in_eV": 0.03}, "structure": {"cell": {"a": 7.39, "b": 8.996, "c": 9.797}, "sites": [["Ba", "4a", 0.237, 0.1051, 0.4737], ["V", "4a", 0.0308, 0.7708, 0.6769], ["V", "4a", 0.2215, 0.4971, 0.4918], ["O", "4a", 0.0075, 0.2373, 0.6607], ["O", "4a", 0.0558, 0.5956, 0.5911], ["O", "4a", 0.1023, 0.3818, 0.3954], ["O", "4a", 0.1051, 0.8598, 0.3353], ["O", "4a", 0.1419, 0.6041, 0.0848], ["O", "4a", 0.1573, 0.3734, 0.8896], ["O", "4a", 0.2139, 0.8733, 0.6705], ["H", "4a", 0.0156, 0.8719, 0.2628], ["H", "4a", 0.152, 0.7599, 0.3258]], "relaxed_in": "r²SCAN", "starting_structure": "one from the Crystallography Open Database (Avtamonova et al., Izvestiya Akademii Nauk SSSR, Neorganicheskie Materialy, 1988), to which we added H by geometry"}, "notes_on_the_results": {"notes": ["Band gap in TASK, by VASP, on the structure that r²SCAN gave: 3.91 eV, indirect, from Γ to the zone-boundary point k = (0.5, 0.5, 0). The least direct gap is 3.94 eV, at Γ. Here k is in the reciprocal axes of the conventional cell.", "Band gap in r²SCAN itself, by our DFT code in the ground state: 3.53 eV, indirect, from Γ to the zone-boundary point k = (0.5, 0.5, 0)."]}, "run_times": {"this_calculation": ["VASP, TASK ground state and band-edge search (48 atoms, 3×3×3 k-mesh): 35 min on 16 vCPUs (Intel Xeon)."]}}